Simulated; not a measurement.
{"formula": "La4YAs5", "space_group": "I4/m", "property": "band gap", "method": {"name": "HSE06, without phonons or spin–orbit coupling", "program": "dft", "known_error": "In our tests HSE06 closed several narrow gaps, of up to 0.3 eV, and an optical one of 0.75 eV. A zero can also be false where the real crystal has a lower symmetry."}, "caution": "The crystal's structure or ground state is in some doubt; see the notes after the results.", "structure": {"cell": {"a": 9.648, "c": 6.114}, "sites": [["La", "8h", 0.2008, 0.4017, 0], ["Y", "2a", 0, 0, 0], ["As", "2b", 0, 0, 0.5], ["As", "8h", 0.0975, 0.7072, 0]], "relaxed_in": "r²SCAN+rVV10", "starting_structure": "a calculated one from the Alexandria database"}, "values": {"band_gap_eV": 0.0}, "ground_state": {"method": "r²SCAN+rVV10", "program": "dft", "energy_above_hull_meV_per_atom": 18, "band_gap_eV": 0.0, "magnetic_order": "none"}, "notes_on_the_results": {"notes": ["The valence and conduction bands overlap, by at least 0.08 eV.", "The remaining notes are on the crystal's structure and ground state.", "The ground state's bands, in r²SCAN+rVV10, touch or overlap only slightly, and that functional can close a real gap."]}, "run_times": {"this_property": ["HSE06 single point with band energies (10 atoms, 81 k-points, bands at 3 k-points): 30 s on 16 vCPUs (AMD EPYC)."]}}